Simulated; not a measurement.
{"formula": "VNiB", "space_group": "Cmcm", "property": "electric field gradients and quadrupole couplings", "method": {"name": "r²SCAN", "program": "our DFT code", "known_error": "In our tests on 74 crystals, 83 quadrupole couplings of various elements lay typically 10% from the measured ones, and within 25% four times in five, though small ones can be far off."}, "notes": ["The gradients are for atoms at rest. Vzz is the tensor's principal value of largest size. A coupling is the size of eQVzz/h, for the isotope's tabulated quadrupole moment Q (Stone, IAEA, INDC(NDS)-0833, 2021).", "The gradient at Ni is less sure than the known error says. In our repeats of gradients over 0.3 × 10²¹ V/m² that passed our other checks, our DFT code's and VASP's sizes differed by over a quarter at 17 of 48 sites of Ni and 12 of 44 of Ir, against 4% of all others."], "caution": "Some of these results are doubtful; see the notes after them.", "structure": {"cell": {"a": 3.043, "b": 12.727, "c": 2.934}, "sites": [["V", "4c", 0, 0.0939, 0.25], ["Ni", "4c", 0, 0.298, 0.25], ["B", "4c", 0, 0.4635, 0.25]], "relaxed_in": "r²SCAN", "starting_structure": "a calculated one, made by putting other elements into a structure from the Materials Project or the Crystallography Open Database and relaxing it with the learned potential PET-OMat"}, "values": {"sites": {"V": {"Vzz_1e21_V_per_m2": 0.77, "asymmetry": 0.82, "isotope": "51V", "quadrupole_coupling_size_MHz": 0.964, "highest_NQR_line_MHz": 0.192}, "Ni": {"Vzz_1e21_V_per_m2": 1.34, "asymmetry": 0.02, "isotope": "61Ni", "quadrupole_coupling_size_MHz": 5.26, "highest_NQR_line_MHz": 2.63}, "B": {"Vzz_1e21_V_per_m2": 0.08, "asymmetry": 0.52, "Vzz_axis": "along a", "isotope": "11B", "quadrupole_coupling_size_MHz": 0.081, "highest_NQR_line_MHz": 0.042}}}, "ground_state": {"method": "r²SCAN", "program": "our DFT code", "energy_above_hull_meV_per_atom": 43, "magnetic_order": "none"}, "notes_on_the_results": {"notes": ["By Löwdin's projections, B's p orbital along the axis of Vzz holds 0.95 electrons, and the two across it 0.93 each on average. These counts move charge from anions to cations, so they compare only between sites with like neighbours, and to about 0.03 electron. In our tests an imbalance of under 0.2 electron followed the gradient poorly.", "At V and Ni, a coarser mesh of k-points may change the gradient by up to a quarter, or by 0.04 × 10²¹ V/m² where it is small.", "Where the asymmetry is near 1, Vzz's sign and axis say little."]}, "run_times": {"this_property": ["Our DFT code, r²SCAN single point with electric field gradients (6 atoms, 6,804 k-points): 13 s on 16 vCPUs (Intel Xeon).", "Our DFT code, r²SCAN single point with electric field gradients (6 atoms, 3,234 k-points): 32 s on 4 vCPUs (Intel Xeon).", "Our DFT code, r²SCAN single point (6 atoms, 1,584 k-points): 25 s on 4 vCPUs (Intel Xeon).", "Together these used 7.3 vCPU-minutes."]}}